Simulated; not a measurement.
{"formula": "YScMgAg", "space_group": "F-43m", "property": "optical response and colour of a metal", "method": {"name": "r²SCAN", "program": "dft", "known_error": "In our tests on 21 metals, its reflectance near 633 nm missed the measured one by 4 percentage points in the median, but by 19 to 28 in copper, TiN and AuAl₂, and in an earlier test by 38 in VN."}, "notes": ["The spectrum is that of independent particles, without local fields or spin–orbit coupling. The free electrons' damping isn't calculated, but taken as 0.1 eV. The transitions between bands are smeared by 0.1 eV, and their lifetimes, which would smooth peaks and dips, are left out.", "A reflectance is a flat surface's at normal incidence, and the colour is that of its mirror reflection in daylight. They and ε are means over polarisations. The film is free-standing and has that mean ε, and the sunlight is AM1.5G. The sphere is far smaller than the wavelength, and a value for a range is a mean over photon energy. The dip is the lowest clear local minimum from 390 to 750 nm, and its place is only rough.", "r²SCAN puts the filled d bands of Ag too high, so any transitions from them begin too low, in a true metal by some tenths of an eV.", "The lowest plasmon is taken as the first energy at which ε₁ rises through zero with an ε₂ under 2, or under 5 if that zero is sharp. The strongest peak of energy loss can lie far higher. Over 8 eV ε₁ often grazes zero, so the plasmon can be many eV wide, and another zero could have counted. Its energy hasn't been tested against measurement."], "structure": {"cell": {"a": 7.216}, "sites": [["Y", "4a", 0, 0, 0], ["Sc", "4b", 0.5, 0.5, 0.5], ["Mg", "4c", 0.25, 0.25, 0.25], ["Ag", "4d", 0.75, 0.75, 0.75]], "relaxed_in": "r²SCAN", "starting_structure": "a calculated one from the Alexandria database"}, "values": {"unscreened_plasma_energy_of_free_electrons_eV": 3.96, "lowest_plasmon_eV": 11.16, "interband_onset_eV": null, "reflectance_percent": {"450 nm": 46, "550 nm": 39, "633 nm": 42, "650 nm": 44}, "permittivity_at_633_nm": {"ε1": -0.79, "ε2": 8.6}, "dip_in_reflectance": {"wavelength_nm": 520, "reflectance_percent": 37}, "interband_ε2": {"0.5 eV": 43, "0.75 eV": 26, "1 eV": 18, "1.25 eV": 18, "1.5 eV": 15, "2 eV": 8.7, "3 eV": 9.3, "5 eV": 6.9}, "plasmonic_quality_−ε1/ε2_at_633_nm": 0.09, "colour_CIELAB": {"L*": 69, "a*": 6, "b*": -6, "C*": 8}, "sunlight_absorbed_by_an_opaque_piece_percent": 46, "daylight_through_a_10_nm_film_percent": 43, "absorption_of_a_small_sphere_in_water_um2_per_um3": {"400 to 700 nm": 23, "700 to 1350 nm": 8.9}, "mean_interband_ε2_from_800_to_2500_nm": 22}, "ground_state": {"method": "r²SCAN", "program": "dft", "energy_above_hull_meV_per_atom": 92, "magnetic_order": "none"}, "notes_on_the_results": {"notes": ["The mean ε₁ first rises through zero at 2.04 eV, but with an ε₂ of 9.1 that is too damped to count as a plasmon. The lowest zero that is sharp, or has little loss, is the plasmon at 11.16 eV.", "Up to 8 eV, the mean ε₂ of the transitions between bands has local peaks of 12 at 2.6 eV and 8.7 at 5.5 eV. It is already over 1 at 0.3 eV, the lowest energy that is looked at, so no onset is given. A clear window, in which it stays under 1 just above the plasmon, is looked for only where the plasmon lies under 5 eV.", "Between 0.5 and 5 eV, a small sphere of it in water absorbs with its most prominent peak at 3.92 eV, where its cross-section for each volume is 71 μm² per μm³ and ε is −1.4 + 5.0i. The sphere's plasmon needs ε₁ near −3.5 and a small ε₂."]}, "run_times": {"this_property": ["r²SCAN single point with independent-particle optics (4 atoms, 9×9×9 k-mesh, 63 bands, k·p interpolation between the k-points): 36 s on 4 vCPUs (Intel Xeon)."]}}